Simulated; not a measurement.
{"material": "HfN on H-terminated diamond(001)", "family": "contacts to diamond", "design": {"semiconductor": "diamond", "face": "(001)", "contact": "HfN", "termination": "H"}, "name": "HfN on H-terminated diamond(001)", "semiconductor": "diamond", "semiconductor_face": "(001)", "contact": "HfN", "contact_structure": "rock salt", "contact_space_group": "Fm-3m", "spin": "none, so any magnetic order is left out", "terminating_element": "H", "segregated_element": null, "method": "Periodic cells of alternating semiconductor and contact, each with two interfaces and its own orientation of the contact, which takes the strain. The learned potential PET-MAD chose each cell's endings and arrangement. Our DFT code then relaxed all but the semiconductor's middle in r²SCAN (PAW, 480 eV). A barrier joins r²SCAN's Fermi level to the bulk's HSE06 band edges through the electrostatic potential in that middle, with spin–orbit coupling in the valence edge. It and the interface energy are means of the cell's two interfaces. The interface energy is against the bulk semiconductor and the strained contact, whose strain energy is the learned potential's, at the chemical potentials given, which are in the middle of any range that is left free, and against the pure element for any added atoms. That with no reservoir has each cell at the potentials that favour it least, of those that the two crystals allow. A relaxation has settled once its forces are under 0.12 eV/Å and the next step promises under 0.03 eV, or once they are under 0.35 eV/Å and two steps have gained under 0.03 eV.", "check_against_measurements": {"summary": "This method failed its comparison with measurements on such contacts. Against published hole barriers of 38 contacts on bare or terminated diamond, it was 0.62 eV off (root mean square), and 0.31 eV too high on average. The difference between two contacts or terminations was 0.66 eV off, which ties with the 0.67 eV of predicting none. Compounds and interface energies are unchecked. That comparison came before terminated faces were made to keep their order, and a rerun of most of those cases was no better. The calculated gap is 5.30 eV, against a measured 5.47 (as quoted by Baumann and Nemanich, Journal of Applied Physics 83, 2072, 1998). So these values are this method's, and aren't known to be a real contact's.", "properties": {}}, "notes": ["with one cell, the barrier is that of the arrangement found, and another search could give a different one", "every interface is clean and at 0 K; the search lets the outer 3 to 4 Å of each crystal mix, which for a reactive metal can take up most or all of the contact, as that may be only 11 Å thick", "the search is short and can miss the lowest arrangement, and the barriers have no image lowering or band bending", "the k-mesh is shifted to leave out the zone's centre, so states at a band's very edge aren't sampled; a negative barrier means that the Fermi level lies in the band, and its size is rough", "VASP supplied the band edges' small steps from the k-mesh to the true extrema, and the spin–orbit shift", "each face has one terminating atom for each of its outer atoms, and the search favoured arrangements that keep that layer on it under the contact"], "electron_barrier_eV": 2.99, "hole_barrier_eV": 2.3, "hse06_band_gap_eV": 5.3, "interface_energy_J_per_m2": 1.66, "interface_energy_with_no_reservoir_J_per_m2": 1.66, "values_are": "means over the cells", "cells_without_a_result": 0, "barrier_standard_error_eV": 0.14, "barrier_standard_error_is": "from the 0.14 eV by which such a contact's cells usually scatter", "chemical_potentials_against_the_elements_eV": {"C": 0.0, "Hf": -1.88, "N": -1.88}, "cells": [{"contact_face": "(100)", "contact_strains_percent": [-0.5, -0.5], "area_angstrom2": 50.7, "formula": "C176H16Hf30N30", "electron_barrier_eV": 2.99, "hole_barrier_eV": 2.3, "interface_energy_J_per_m2": 1.66, "k_mesh": [4, 4, 1], "largest_force_eV_per_angstrom": 0.175, "relaxation_settled": true, "thickest_mixed_layer_angstrom": 0.0, "contact_atoms": 60, "contact_atoms_over_3.6_angstrom_from_the_semiconductors": 60, "structure_from_the_learned_potential": {"lattice_angstrom": [[5.035, 5.035, 0.0], [-5.035, 5.035, 0.0], [1.139, 2.289, 37.813]], "species": ["N", "N", "N", "N", "N", "Hf", "Hf", "Hf", "Hf", "Hf", "Hf", "Hf", "Hf", "Hf", "Hf", "N", "N", "N", "N", "N", "H", "H", "H", "H", "H", "H", "H", "H", "C", "C", "C", "C", "C", "C", "C", "C", "C", "C", "C", "C", "C", "C", "C", "C", "C", "C", "C", "C", "C", "C", "C", "C", "C", "C", "C", "C", "C", "C", "C", "C", "C", "C", "C", "C", "C", "C", "C", "C", "C", "C", "C", "C", "C", "C", "C", "C", "C", "C", "C", "C", "C", "C", "C", "C", "C", "C", "C", "C", "C", "C", "C", "C", "C", "C", "C", "C", "C", "C", "C", "C", "C", "C", "C", "C", "C", "C", "C", "C", "C", "C", "C", "C", "C", "C", "C", "C", "C", "C", "C", "C", "C", "C", "C", "C", "C", "C", "C", "C", "C", "C", "C", "C", "C", "C", "C", "C", "C", "C", "C", "C", "C", "C", "C", "C", "C", "C", "C", "C", "C", "C", "C", "C", "C", "C", "C", "C", "C", "C", "C", "C", "C", "C", "C", "C", "C", "C", "C", "C", "C", "C", "C", "C", "C", "C", "C", "C", "C", "C", "C", "C", "C", "C", "C", "C", "C", "C", "C", "C", "C", "C", "C", "C", "C", "C", "C", "C", "C", "C", "C", "C", "C", "C", "C", "C", "H", "H", "H", "H", "H", "H", "H", "H", "N", "N", "N", "N", "N", "Hf", "Hf", "Hf", "Hf", "Hf", "Hf", "Hf", "Hf", "Hf", "Hf", "N", "N", "N", "N", "N", "N", "N", "N", "N", "N", "Hf", "Hf", "Hf", "Hf", "Hf", "N", "N", "N", "N", "N", "Hf", "Hf", "Hf", "Hf", "Hf"], "cartesian_positions_angstrom": [[-2.505, 5.146, -14.992], [1.523, 7.16, -14.988], [0.516, 4.138, -14.987], [-0.491, 1.118, -14.987], [-1.498, 8.167, -14.986], [-0.492, 6.153, -15.05], [0.514, 9.175, -15.05], [-1.5, 3.132, -15.049], [1.522, 2.125, -15.049], [2.529, 5.146, -15.047], [-2.505, 5.145, -12.868], [1.522, 7.159, -12.862], [0.517, 4.137, -12.86], [-1.495, 8.168, -12.86], [-0.492, 1.119, -12.86], [-0.492, 6.152, -12.7], [0.517, 9.175, -12.699], [1.524, 2.122, -12.697], [-1.499, 3.132, -12.694], [2.53, 5.145, -12.692], [-1.229, 6.288, -9.836], [1.244, 3.766, -9.835], [-1.245, 8.807, -9.826], [1.241, 1.252, -9.836], [1.25, 8.81, -9.832], [-1.243, 3.768, -9.828], [1.24, 6.295, -9.826], [-1.237, 1.266, -9.843], [-0.806, 6.289, -8.828], [0.808, 3.774, -8.825], [0.81, 1.262, -8.829], [-0.802, 8.817, -8.818], [0.818, 8.817, -8.826], [-0.807, 3.777, -8.825], [0.808, 6.294, -8.817], [-0.808, 1.266, -8.829], [1.17, 7.555, -8.019], [1.164, 5.034, -8.018], [3.871, 5.044, -8.016], [1.167, 2.519, -8.014], [-1.162, 5.036, -8.014], [-3.867, 5.04, -8.014], [-1.158, 7.55, -8.018], [-1.167, 2.524, -8.019], [-2.516, 5.038, -7.204], [2.521, 7.555, -7.204], [2.516, 5.04, -7.209], [-2.514, 7.559, -7.21], [-0.001, 2.519, -7.03], [0.001, 5.036, -7.029], [0.005, 7.556, -7.026], [-5.031, 5.038, -7.028], [2.52, 3.782, -6.283], [-2.518, 6.302, -6.284], [-2.517, 3.78, -6.281], [2.52, 6.296, -6.279], [0.007, 8.816, -6.176], [0.003, 6.292, -6.174], [-0.001, 3.78, -6.178], [0.001, 1.258, -6.177], [1.273, 3.778, -5.343], [3.768, 3.778, -5.34], [-3.76, 6.296, -5.339], [-1.276, 6.298, -5.338], [3.766, 6.291, -5.336], [-3.757, 3.783, -5.337], [-1.274, 3.781, -5.337], [1.278, 6.291, -5.335], [-1.272, 7.555, -4.448], [3.764, 5.033, -4.448], [1.274, 5.033, -4.447], [1.273, 2.523, -4.45], [-1.274, 2.518, -4.45], [-1.273, 5.041, -4.448], [1.273, 7.555, -4.45], [-3.763, 5.038, -4.448], [0.0, 0.0, -3.561], [0.0, 2.518, -3.561], [-2.518, 2.518, -3.561], [-2.518, 5.036, -3.561], [2.518, 2.518, -3.561], [2.518, 5.036, -3.561], [0.0, 5.036, -3.561], [0.0, 7.553, -3.561], [0.0, 1.259, -2.67], [0.0, 3.777, -2.67], [-2.518, 3.777, -2.67], [-2.518, 6.294, -2.67], [2.518, 3.777, -2.67], [2.518, 6.294, -2.67], [0.0, 6.294, -2.67], [0.0, 8.812, -2.67], [-3.777, 3.777, -1.78], [1.259, 1.259, -1.78], [-1.259, 1.259, -1.78], [-1.259, 3.777, -1.78], [-1.259, 6.294, -1.78], [3.777, 3.777, -1.78], [1.259, 3.777, -1.78], [1.259, 6.294, -1.78], [-3.777, 5.036, -0.89], [1.259, 2.518, -0.89], [-1.259, 2.518, -0.89], [-1.259, 5.036, -0.89], [-1.259, 7.553, -0.89], [3.777, 5.036, -0.89], [1.259, 5.036, -0.89], [1.259, 7.553, -0.89], [-2.518, 2.518, 0.0], [-2.518, 5.036, 0.0], [0.0, 0.0, 0.0], [0.0, 2.518, 0.0], [0.0, 5.036, 0.0], [0.0, 7.553, 0.0], [2.518, 2.518, 0.0], [2.518, 5.036, 0.0], [-2.518, 3.777, 0.89], [-2.518, 6.294, 0.89], [0.0, 1.259, 0.89], [0.0, 3.777, 0.89], [0.0, 6.294, 0.89], [0.0, 8.812, 0.89], [2.518, 3.777, 0.89], [2.518, 6.294, 0.89], [-1.259, 1.259, 1.78], [-1.259, 3.777, 1.78], [-3.777, 3.777, 1.78], [1.259, 1.259, 1.78], [1.259, 3.777, 1.78], [1.259, 6.294, 1.78], [-1.259, 6.294, 1.78], [3.777, 3.777, 1.78], [-1.259, 2.518, 2.67], [-1.259, 5.036, 2.67], [-3.777, 5.036, 2.67], [1.259, 2.518, 2.67], [1.259, 5.036, 2.67], [1.259, 7.553, 2.67], [-1.259, 7.553, 2.67], [3.777, 5.036, 2.67], [0.0, 0.0, 3.561], [0.0, 2.518, 3.561], [-2.518, 2.518, 3.561], [-2.518, 5.036, 3.561], [2.518, 2.518, 3.561], [2.518, 5.036, 3.561], [0.0, 5.036, 3.561], [0.0, 7.553, 3.561], [-2.518, 6.293, 4.444], [2.513, 6.293, 4.446], [2.518, 3.776, 4.444], [-2.522, 3.777, 4.444], [0.001, 8.812, 4.458], [-0.005, 3.779, 4.456], [-0.002, 6.294, 4.456], [-0.004, 1.26, 4.457], [-3.764, 3.773, 5.339], [-1.274, 6.295, 5.339], [1.268, 6.297, 5.341], [3.761, 3.776, 5.336], [-1.278, 3.78, 5.34], [1.272, 3.777, 5.336], [-3.764, 6.295, 5.334], [3.758, 6.295, 5.337], [1.266, 7.554, 6.234], [-1.277, 5.037, 6.228], [-1.277, 7.556, 6.225], [-3.764, 5.035, 6.223], [1.268, 5.035, 6.225], [3.757, 5.038, 6.223], [-1.283, 2.518, 6.224], [1.272, 2.516, 6.224], [-0.003, 5.037, 7.066], [-5.038, 5.033, 7.063], [-0.008, 7.556, 7.073], [-0.004, 2.519, 7.065], [-2.521, 5.034, 7.166], [2.515, 2.523, 7.17], [2.511, 7.549, 7.171], [2.509, 5.04, 7.167], [-0.005, 8.815, 7.918], [-0.005, 1.257, 7.92], [-0.002, 3.778, 7.92], [-0.002, 6.295, 7.917], [-2.523, 3.776, 8.09], [-2.526, 6.292, 8.091], [2.515, 6.297, 8.098], [2.511, 3.783, 8.094], [1.161, 8.815, 8.904], [1.161, 6.3, 8.904], [1.162, 1.26, 8.906], [-1.173, 1.263, 8.906], [-1.171, 8.808, 8.905], [1.163, 3.778, 8.908], [-1.174, 3.781, 8.905], [-1.17, 6.301, 8.901], [-4.233, 5.036, 9.716], [0.803, 5.04, 9.714], [0.81, 7.56, 9.717], [-0.814, 2.521, 9.711], [4.216, 5.035, 9.716], [0.803, 2.521, 9.718], [-0.818, 5.04, 9.714], [-0.809, 7.552, 9.717], [-3.797, 5.036, 10.722], [1.234, 5.046, 10.722], [3.79, 5.029, 10.726], [-1.255, 7.553, 10.713], [1.239, 7.562, 10.726], [-1.254, 5.042, 10.721], [1.238, 2.528, 10.724], [-1.248, 2.52, 10.725], [-1.364, 7.43, 13.635], [-2.373, 4.408, 13.639], [1.658, 6.422, 13.644], [4.678, 5.416, 13.643], [0.65, 3.402, 13.641], [-1.364, 2.395, 13.808], [-0.36, 5.416, 13.81], [1.655, 1.389, 13.811], [0.648, 8.436, 13.812], [2.664, 4.409, 13.813], [-2.376, 4.409, 15.992], [-1.368, 7.43, 15.993], [1.653, 6.423, 15.994], [0.646, 3.402, 15.993], [4.674, 5.417, 15.994], [-1.367, 2.395, 15.935], [-0.36, 5.416, 15.938], [1.655, 1.388, 15.939], [2.662, 4.409, 15.94], [0.648, 8.437, 15.939], [4.677, 5.419, 18.294], [-1.366, 7.433, 18.292], [-2.373, 4.412, 18.293], [1.655, 6.426, 18.294], [0.648, 3.404, 18.294], [-0.36, 5.419, 18.207], [-1.367, 2.398, 18.207], [2.661, 4.412, 18.208], [1.654, 1.391, 18.207], [0.647, 8.44, 18.207], [2.662, 4.412, 20.466], [1.655, 1.391, 20.465], [0.648, 8.441, 20.464], [-0.359, 5.42, 20.465], [-1.366, 2.398, 20.466], [-2.375, 4.413, 20.554], [1.654, 6.428, 20.554], [0.646, 3.407, 20.555], [4.675, 5.421, 20.554], [-1.368, 7.435, 20.553]]}, "structure_relaxed_in_r2scan": {"lattice_angstrom": [[5.035, 5.035, 0.0], [-5.035, 5.035, 0.0], [1.14, 2.282, 37.634]], "species": ["N", "N", "N", "N", "N", "Hf", "Hf", "Hf", "Hf", "Hf", "Hf", "Hf", "Hf", "Hf", "Hf", "N", "N", "N", "N", "N", "H", "H", "H", "H", "H", "H", "H", "H", "C", "C", "C", "C", "C", "C", "C", "C", "C", "C", "C", "C", "C", "C", "C", "C", "C", "C", "C", "C", "C", "C", "C", "C", "C", "C", "C", "C", "C", "C", "C", "C", "C", "C", "C", "C", "C", "C", "C", "C", "C", "C", "C", "C", "C", "C", "C", "C", "C", "C", "C", "C", "C", "C", "C", "C", "C", "C", "C", "C", "C", "C", "C", "C", "C", "C", "C", "C", "C", "C", "C", "C", "C", "C", "C", "C", "C", "C", "C", "C", "C", "C", "C", "C", "C", "C", "C", "C", "C", "C", "C", "C", "C", "C", "C", "C", "C", "C", "C", "C", "C", "C", "C", "C", "C", "C", "C", "C", "C", "C", "C", "C", "C", "C", "C", "C", "C", "C", "C", "C", "C", "C", "C", "C", "C", "C", "C", "C", "C", "C", "C", "C", "C", "C", "C", "C", "C", "C", "C", "C", "C", "C", "C", "C", "C", "C", "C", "C", "C", "C", "C", "C", "C", "C", "C", "C", "C", "C", "C", "C", "C", "C", "C", "C", "C", "C", "C", "C", "C", "C", "C", "C", "C", "C", "C", "C", "H", "H", "H", "H", "H", "H", "H", "H", "N", "N", "N", "N", "N", "Hf", "Hf", "Hf", "Hf", "Hf", "Hf", "Hf", "Hf", "Hf", "Hf", "N", "N", "N", "N", "N", "N", "N", "N", "N", "N", "Hf", "Hf", "Hf", "Hf", "Hf", "N", "N", "N", "N", "N", "Hf", "Hf", "Hf", "Hf", "Hf"], "cartesian_positions_angstrom": [[-2.505, 5.145, -14.893], [1.524, 7.16, -14.893], [0.516, 4.138, -14.895], [-0.491, 1.116, -14.895], [-1.498, 8.166, -14.893], [-0.491, 6.152, -14.992], [0.517, 9.173, -14.993], [-1.498, 3.131, -14.992], [1.524, 2.124, -14.992], [2.53, 5.145, -14.992], [-2.504, 5.145, -12.787], [1.522, 7.158, -12.785], [0.517, 4.137, -12.785], [-1.496, 8.167, -12.785], [-0.491, 1.117, -12.785], [-0.49, 6.151, -12.637], [0.516, 9.174, -12.638], [1.524, 2.124, -12.634], [-1.498, 3.131, -12.633], [2.531, 5.145, -12.632], [-1.232, 6.288, -9.844], [1.246, 3.766, -9.838], [-1.24, 8.809, -9.838], [1.238, 1.254, -9.843], [1.23, 8.806, -9.845], [-1.242, 3.763, -9.837], [1.235, 6.286, -9.837], [-1.249, 1.253, -9.839], [-0.813, 6.29, -8.833], [0.808, 3.772, -8.831], [0.81, 1.256, -8.834], [-0.81, 8.806, -8.827], [0.81, 8.807, -8.833], [-0.812, 3.774, -8.83], [0.806, 6.289, -8.826], [-0.812, 1.255, -8.831], [1.166, 7.549, -8.022], [1.163, 5.029, -8.02], [3.863, 5.031, -8.023], [1.165, 2.514, -8.022], [-1.171, 5.033, -8.022], [-3.871, 5.032, -8.024], [-1.17, 7.547, -8.021], [-1.172, 2.514, -8.024], [-2.521, 5.032, -7.214], [2.516, 7.55, -7.212], [2.513, 5.031, -7.212], [-2.521, 7.547, -7.214], [-0.003, 2.515, -7.031], [-0.005, 5.033, -7.028], [-0.002, 7.551, -7.027], [-5.039, 5.034, -7.031], [2.517, 3.771, -6.288], [-2.518, 6.29, -6.286], [-2.521, 3.773, -6.287], [2.517, 6.291, -6.286], [0.001, 8.812, -6.179], [0.0, 6.292, -6.176], [-0.003, 3.773, -6.179], [-0.002, 1.255, -6.179], [1.27, 3.776, -5.343], [3.763, 3.776, -5.343], [-3.764, 6.296, -5.341], [-1.273, 6.295, -5.341], [3.762, 6.294, -5.34], [-3.765, 3.777, -5.34], [-1.275, 3.777, -5.341], [1.273, 6.293, -5.338], [-1.272, 7.554, -4.451], [3.762, 5.034, -4.45], [1.273, 5.033, -4.45], [1.273, 2.519, -4.449], [-1.273, 2.518, -4.45], [-1.272, 5.036, -4.45], [1.273, 7.554, -4.451], [-3.763, 5.036, -4.45], [0.0, 0.0, -3.561], [0.0, 2.518, -3.561], [-2.518, 2.518, -3.561], [-2.518, 5.036, -3.561], [2.518, 2.518, -3.561], [2.518, 5.036, -3.561], [0.0, 5.036, -3.561], [0.0, 7.553, -3.561], [0.0, 1.259, -2.67], [0.0, 3.777, -2.67], [-2.518, 3.777, -2.67], [-2.518, 6.294, -2.67], [2.518, 3.777, -2.67], [2.518, 6.294, -2.67], [0.0, 6.294, -2.67], [0.0, 8.812, -2.67], [-3.777, 3.777, -1.78], [1.259, 1.259, -1.78], [-1.259, 1.259, -1.78], [-1.259, 3.777, -1.78], [-1.259, 6.294, -1.78], [3.777, 3.777, -1.78], [1.259, 3.777, -1.78], [1.259, 6.294, -1.78], [-3.777, 5.036, -0.89], [1.259, 2.518, -0.89], [-1.259, 2.518, -0.89], [-1.259, 5.036, -0.89], [-1.259, 7.553, -0.89], [3.777, 5.036, -0.89], [1.259, 5.036, -0.89], [1.259, 7.553, -0.89], [-2.518, 2.518, 0.0], [-2.518, 5.036, 0.0], [0.0, 0.0, 0.0], [0.0, 2.518, 0.0], [0.0, 5.036, 0.0], [0.0, 7.553, 0.0], [2.518, 2.518, 0.0], [2.518, 5.036, 0.0], [-2.518, 3.777, 0.89], [-2.518, 6.294, 0.89], [0.0, 1.259, 0.89], [0.0, 3.777, 0.89], [0.0, 6.294, 0.89], [0.0, 8.812, 0.89], [2.518, 3.777, 0.89], [2.518, 6.294, 0.89], [-1.259, 1.259, 1.78], [-1.259, 3.777, 1.78], [-3.777, 3.777, 1.78], [1.259, 1.259, 1.78], [1.259, 3.777, 1.78], [1.259, 6.294, 1.78], [-1.259, 6.294, 1.78], [3.777, 3.777, 1.78], [-1.259, 2.518, 2.67], [-1.259, 5.036, 2.67], [-3.777, 5.036, 2.67], [1.259, 2.518, 2.67], [1.259, 5.036, 2.67], [1.259, 7.553, 2.67], [-1.259, 7.553, 2.67], [3.777, 5.036, 2.67], [0.0, 0.0, 3.561], [0.0, 2.518, 3.561], [-2.518, 2.518, 3.561], [-2.518, 5.036, 3.561], [2.518, 2.518, 3.561], [2.518, 5.036, 3.561], [0.0, 5.036, 3.561], [0.0, 7.553, 3.561], [-2.517, 6.294, 4.445], [2.52, 6.294, 4.445], [2.519, 3.777, 4.445], [-2.517, 3.776, 4.446], [0.001, 8.813, 4.457], [-0.0, 3.777, 4.457], [0.0, 6.294, 4.456], [-0.0, 1.259, 4.458], [-3.761, 3.776, 5.341], [-1.274, 6.294, 5.341], [1.275, 6.293, 5.34], [3.762, 3.778, 5.341], [-1.274, 3.777, 5.342], [1.275, 3.774, 5.34], [-3.761, 6.293, 5.34], [3.762, 6.295, 5.342], [1.275, 7.552, 6.231], [-1.268, 5.036, 6.231], [-1.272, 7.554, 6.23], [-3.759, 5.035, 6.23], [1.277, 5.034, 6.229], [3.766, 5.037, 6.232], [-1.27, 2.518, 6.232], [1.275, 2.516, 6.23], [0.005, 5.036, 7.069], [-5.031, 5.033, 7.07], [0.001, 7.551, 7.069], [0.003, 2.518, 7.07], [-2.514, 5.035, 7.176], [2.52, 2.515, 7.177], [2.52, 7.551, 7.178], [2.52, 5.032, 7.178], [0.002, 8.809, 7.92], [0.002, 1.258, 7.919], [0.003, 3.777, 7.921], [0.002, 6.294, 7.922], [-2.516, 3.776, 8.103], [-2.515, 6.292, 8.104], [2.52, 6.292, 8.104], [2.52, 3.772, 8.104], [1.17, 8.812, 8.911], [1.171, 6.294, 8.912], [1.171, 1.259, 8.912], [-1.166, 1.257, 8.911], [-1.166, 8.809, 8.913], [1.171, 3.773, 8.913], [-1.166, 3.777, 8.912], [-1.167, 6.293, 8.915], [-4.222, 5.035, 9.722], [0.812, 5.034, 9.72], [0.808, 7.554, 9.718], [-0.807, 2.516, 9.717], [4.228, 5.034, 9.72], [0.813, 2.516, 9.724], [-0.81, 5.034, 9.726], [-0.814, 7.551, 9.727], [-3.794, 5.035, 10.732], [1.239, 5.038, 10.729], [3.81, 5.034, 10.733], [-1.243, 7.548, 10.734], [1.24, 7.55, 10.727], [-1.247, 5.033, 10.732], [1.237, 2.524, 10.735], [-1.239, 2.518, 10.728], [-1.364, 7.426, 13.571], [-2.372, 4.405, 13.568], [1.656, 6.419, 13.569], [4.679, 5.412, 13.574], [0.649, 3.399, 13.573], [-1.364, 2.392, 13.721], [-0.358, 5.412, 13.723], [1.656, 1.384, 13.723], [0.649, 8.433, 13.724], [2.664, 4.405, 13.723], [-2.372, 4.406, 15.929], [-1.365, 7.427, 15.929], [1.658, 6.42, 15.929], [0.65, 3.398, 15.93], [4.677, 5.413, 15.93], [-1.365, 2.391, 15.831], [-0.358, 5.413, 15.833], [1.657, 1.384, 15.832], [2.663, 4.405, 15.831], [0.65, 8.434, 15.833], [4.678, 5.413, 18.213], [-1.365, 7.427, 18.213], [-2.372, 4.406, 18.213], [1.656, 6.42, 18.212], [0.649, 3.399, 18.213], [-0.358, 5.413, 18.114], [-1.364, 2.392, 18.114], [2.664, 4.406, 18.114], [1.656, 1.385, 18.114], [0.649, 8.434, 18.114], [2.663, 4.406, 20.359], [1.656, 1.385, 20.359], [0.649, 8.434, 20.359], [-0.358, 5.413, 20.359], [-1.365, 2.392, 20.359], [-2.373, 4.406, 20.458], [1.657, 6.42, 20.458], [0.649, 3.399, 20.458], [4.678, 5.414, 20.458], [-1.365, 7.427, 20.458]]}}], "run_times": ["structure search with the learned potential PET-MAD (252 atoms): 1,357 s on 16 vCPUs (AMD EPYC).", "r²SCAN relaxation in our DFT code (252 atoms): 947 s on 16 vCPUs (Intel Xeon).", "r²SCAN single point in our DFT code (252 atoms): 1,533 s on 16 vCPUs (Intel Xeon)."]}